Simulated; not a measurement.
{"formula": "Sr2HfSnO6", "space_group": "P2_1/c", "property": "effective masses", "method": {"name": "r²SCAN without spin–orbit coupling or phonons, as the bare bands' conductivity masses, averaged over each edge's carriers at 300 K", "program": "The DFT code and BoltzTraP2 26.3.1", "known_error": "We have no test on bands as narrow as its holes', whose masses depend strongly on the functional, and whose real carriers often hop as small polarons, while in our tests the electrons' masses of 12 semiconductors were 8% off HSE06's."}, "notes": ["A carrier's mass is the harmonic mean over directions.", "The distance to the next band is the least at one k-point, among the states within 0.1 eV of the edge.", "Coordinates of k are in the reciprocal axes of the conventional cell.", "The remaining notes are on the crystal's structure and ground state.", "The gap in r²SCAN is typically 20 to 30% too narrow, by our tests."], "caution": "The crystal's structure or ground state is in some doubt; see the notes after the results.", "values": {"electron_mass_mₑ": 0.41, "electron_masses_by_direction_mₑ": {"along b": 0.4, "across that direction": 0.42}, "electron_density_of_states_mass_mₑ": 0.4, "effective_density_of_conduction_states_at_300_K_per_cm3": 6.5e+18, "conduction_bottom_at": "Γ", "distance_to_the_next_conduction_band_eV": 0.13, "hole_mass_mₑ": 3.1, "hole_masses_by_direction_mₑ": {"at 10° from the normal to the ab plane": 3.0, "at 10° from a": 3.1, "along b": 3.2}, "hole_density_of_states_mass_mₑ": 9.4, "effective_density_of_valence_states_at_300_K_per_cm3": 7.2e+20, "valence_top_at": "near k = (0.37, 0.34, −0.38)", "distance_to_the_next_valence_band_eV": 0.0}, "structure": {"cell": {"a": 5.745, "b": 5.762, "c": 9.949, "beta": 125.24}, "sites": [["Sr", "4e", 0.2556, 0.0246, 0.7504], ["Hf", "2a", 0, 0, 0], ["Sn", "2d", 0.5, 0, 0.5], ["O", "4e", 0.1854, 0.0128, 0.2508], ["O", "4e", 0.2549, 0.7189, 0.0346], ["O", "4e", 0.3156, 0.2202, 0.0341]], "relaxed_in": "r²SCAN", "starting_structure": "a calculated one from the Alexandria database"}, "ground_state": {"method": "r²SCAN", "program": "dft", "energy_above_hull_meV_per_atom": 0, "magnetic_order": "none"}, "notes_on_the_results": {"notes": ["The remaining notes are on the crystal's structure and ground state.", "Learned potentials relaxed some other structures of this formula and put them higher, and DFT didn't calculate them, so one may still be lower."]}, "run_times": {"this_property": ["r²SCAN single point with band energies, 6 runs (20 atoms, 36 k-points): from 9 s (bands at 46 k-points) to 38 s (bands at 320 k-points) on 16 vCPUs (AMD EPYC), summing to 2.0 min.", "r²SCAN single point with band energies (20 atoms, 36 k-points, bands at 1 k-point): 12 s on 4 vCPUs (AMD EPYC).", "BoltzTraP2, band interpolation and Boltzmann transport (20 atoms, 11 bands, 619 irreducible k-points): 41 s on 4 vCPUs (AMD EPYC).", "Together these used 36 vCPU-minutes."]}}